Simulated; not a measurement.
{"material": "amorphous SiO₂/largely crystalline HfO₂ with an oxide layer of V, at 10.9×10¹⁴ cations/cm²", "family": "thinner and thicker dipole layers between amorphous silica and largely crystalline hafnia", "design": {"dopant": "V", "codopant": null, "share": 50, "cations": 12}, "added_cations_1e14_per_cm2": {"V": 10.88}, "method": "Learned potentials made this structure. NEP89 quenched the two films, and PET-MAD relaxed them, and then, with every mass set to 25 u, melted the middle of the stack at 5000 K, held it at 3200 K for 4.5 ps, cooled it to 1400 K in 9 ps and then to 100 K, and relaxed it. r²SCAN at 500 eV (PAW, Γ point, dipole correction) then relaxed it for up to 12 steps, towards 0.12 eV/Å. Atoms tagged 0 stayed where the potentials put them, and those tagged 2 moved as one body. The undoped stacks' and crystalline oxides' values were calculated beforehand in the DFT code, with the same PAW files. A threshold shift is the vacuum step of a blank, which is the same stack with a layer of HfO₂, less this stack's. Each film's order is measured by the strongest Bragg peak of its outermost 12 cations, which is 1 in a perfect crystal. With only that many atoms, even a glass has a sizeable peak by chance. They are mostly atoms that are held during the melt, so either film can be less ordered nearer the layer. A cell counts only if a chain of bonds to oxygen joins the silica to the hafnia. By our own rule, a bond is within 1.25 times the sum of two covalent radii, or 3.1 Å for Ag, Cd, Hg, Tl, Pb, Bi and Po. This test wasn't applied to the blank's cells, or to those of the check against measurements. The blank's layer has as many cations as this one. What HSE06 adds to the blank is taken from a blank with eight.", "check_against_measurements": "At this dose the method failed its check. With La, Al and Y, mean shifts from the blank were 0.37 V off, where predicting no shift gives 0.29, though the three came out in the measured order. From the stack with no layer, which wasn't the check's zero, they were 0.20 V off. The measured values were interpolated or scaled from other doses, and the other elements and quantities are unchecked at this one. No measured shift was compared for V.", "limits": "There is no silicon channel, gate metal or fixed charge, and the layer was put at the interface by hand. The potentials have no explicit long-range electrostatics. PET-MAD's energies favour large dipoles more than r²SCAN's do, so it probably exaggerates differences between layers. The slab's free faces can set its gap. The melt's height is fixed by an assumed volume for each oxide, which the added thickness mostly repeats.", "zero_of_the_shifts": "The blank only adds HfO₂ to HfO₂, which should shift nothing, yet its vacuum step lies 0.41 ± 0.05 V from that of the stack with no layer, for an unknown cause. So the zero of these shifts is unsure by about that much, and those from the blank were mostly more negative than the measured ones.", "threshold_shift_of_all_cells_V": {"mean": -0.652, "standard_error": 0.079, "cells": 111, "mean_from_the_stack_with_no_layer": -0.259}, "r2SCAN": {"vacuum_step_hafnia_less_silica_eV": -0.137, "slab_gap_eV": 1.33, "highest_filled_state_shares": {"O": 0.95, "Si": 0.0, "Hf": 0.05, "V": 0.0}, "lowest_empty_state_shares": {"O": 0.23, "Si": 0.01, "Hf": 0.02, "V": 0.75}, "threshold_shift_V": -0.931, "largest_force_left_eV_per_angstrom": 0.079, "dopants": {"V": {"effective_coordination_number": 3.94, "oxygen_bond_angstrom": 1.728, "share_of_its_oxygens_on_Si": 0.16, "share_of_its_oxygens_on_Hf": 0.56}}, "strongest_Bragg_peak_of_the_outermost": {"Hf": 1.0, "Si": 0.65}, "fewest_bonds_to_cut_to_part_the_films": 4, "Si_O_Si_bridges": 43, "oxygens_on_one_Si": 9, "O_O_bonds": 0}, "structure_from_the_learned_potentials": {"cell_angstrom": [10.5, 10.5, 32.0], "elements": "O O Si O Si O Si O O O O Si O Si O O Si O O O O O O Si O O O O Si O O O Si Si Si O O Si O O Si O Si O O Si Si O O Si O Si Si O Si Si O O O O O O O O O O O Si O O Si Si Hf O O Hf O Hf Hf O O O O O O Hf O Hf O O O O O Hf Hf O Hf Hf O O Hf Hf O O Hf Hf Hf O O Hf O Hf O O O O O O Hf Hf O O O Hf O Hf O O O O O O O O O O O O Hf O O O Hf Hf V O V O O O O O O O O V O O O V O O V O O V V O V V V O O O O O O V O O O O O O V O", "tags": "111000110001001010101111110011110111101001001100010100001011100110110101222222112212222211212222122111211211212111222212121211211121111121121121111111111111111111111111111111111111111111", "positions_angstrom": [[7.201, 4.811, 11.091], [3.545, 6.382, 9.63], [7.604, 5.805, 17.37], [10.055, 2.446, 9.134], [4.059, 4.326, 6.184], [10.076, 6.903, 7.976], [3.024, 7.884, 10.139], [7.054, 7.303, 17.035], [9.13, 8.247, 6.098], [6.52, 6.773, 7.939], [8.006, 0.011, 6.03], [5.228, 7.888, 11.703], [5.602, 4.932, 6.118], [1.937, 6.441, 5.876], [1.413, 7.645, 9.906], [5.473, 0.71, 6.767], [6.899, 5.686, 12.446], [7.048, 4.171, 8.171], [6.723, 4.766, 16.517], [9.766, 10.467, 7.883], [8.957, 0.464, 10.365], [5.706, 8.19, 10.163], [4.305, 1.225, 10.408], [3.152, 0.484, 9.491], [3.725, 3.816, 10.256], [7.785, 8.818, 14.663], [3.003, 5.303, 5.338], [2.064, 6.485, 7.502], [9.204, 0.4, 11.954], [4.885, 2.944, 12.541], [1.446, 4.533, 9.26], [5.445, 6.36, 12.187], [3.913, 1.186, 6.611], [7.659, 8.498, 13.098], [7.854, 5.224, 9.653], [8.659, 3.361, 18.646], [5.478, 8.841, 15.54], [9.46, 9.825, 6.392], [7.922, 6.932, 12.723], [7.665, 1.368, 8.224], [1.809, 9.397, 6.134], [7.912, 6.926, 9.738], [6.841, 5.403, 7.116], [6.835, 9.361, 8.143], [8.734, 9.427, 12.353], [0.127, 3.774, 9.831], [6.793, 7.977, 8.998], [0.389, 10.054, 5.609], [3.007, 0.001, 5.901], [3.996, 2.58, 11.259], [3.948, 2.685, 5.892], [3.06, 4.857, 9.173], [1.074, 7.456, 8.337], [0.328, 6.162, 5.572], [9.141, 1.09, 8.899], [9.542, 6.713, 6.45], [2.66, 2.158, 12.23], [3.537, 4.511, 7.665], [1.734, 0.913, 10.184], [4.071, 1.186, 14.548], [9.406, 4.811, 9.759], [3.166, 1.264, 8.056], [1.465, 8.93, 7.697], [0.525, 3.159, 11.289], [3.614, 8.095, 11.64], [2.218, 7.992, 5.372], [8.39, 1.6, 12.706], [6.429, 4.005, 15.111], [8.254, 5.712, 6.336], [3.361, 9.363, 9.44], [6.946, 0.243, 7.273], [1.246, 1.716, 11.518], [9.829, 8.715, 26.224], [2.826, 2.218, 24.655], [8.074, 4.622, 26.651], [8.078, 0.808, 25.136], [9.824, 2.22, 24.652], [4.576, 0.808, 25.139], [2.786, 7.358, 22.531], [1.643, 7.033, 20.722], [2.826, 7.465, 24.639], [1.077, 9.86, 26.656], [9.005, 9.047, 16.857], [8.08, 9.864, 26.657], [9.828, 4.938, 24.836], [6.328, 8.716, 26.228], [6.326, 10.192, 24.847], [1.079, 6.053, 25.119], [6.304, 3.46, 20.707], [10.077, 3.232, 20.595], [4.574, 9.863, 26.662], [4.404, 1.116, 18.559], [9.832, 7.466, 24.636], [2.828, 3.471, 26.237], [6.327, 3.474, 26.232], [8.075, 2.178, 26.608], [2.68, 2.824, 22.658], [9.826, 3.472, 26.234], [9.829, 10.192, 24.84], [7.254, 2.611, 15.164], [6.307, 2.221, 22.398], [8.153, 7.388, 20.222], [4.579, 2.176, 26.612], [0.465, 5.111, 18.926], [2.915, 8.045, 19.506], [1.077, 0.807, 25.134], [9.947, 2.183, 22.544], [4.447, 8.905, 22.829], [1.077, 7.417, 26.595], [8.142, 4.251, 20.524], [1.078, 4.616, 26.652], [0.781, 5.27, 21.302], [2.766, 4.695, 21.546], [4.173, 7.094, 20.902], [6.327, 4.939, 24.831], [8.08, 7.423, 26.59], [6.322, 2.218, 24.652], [2.829, 4.936, 24.838], [5.676, 10.102, 19.145], [8.078, 6.056, 25.117], [4.71, 3.494, 22.669], [4.579, 4.62, 26.653], [7.899, 8.613, 22.129], [2.827, 8.714, 26.227], [9.3, 5.89, 21.119], [5.877, 7.719, 22.246], [1.073, 2.173, 26.609], [2.135, 9.297, 22.137], [4.981, 5.433, 18.903], [2.177, 3.127, 14.745], [6.329, 7.469, 24.638], [6.318, 8.391, 20.155], [1.529, 9.38, 19.286], [1.04, 5.279, 16.134], [4.583, 6.213, 23.03], [9.726, 0.487, 21.35], [4.581, 7.422, 26.59], [0.813, 3.702, 22.692], [4.804, 4.928, 21.155], [2.827, 10.19, 24.843], [7.942, 0.833, 22.981], [6.742, 10.071, 17.458], [4.578, 6.055, 25.118], [10.34, 9.506, 18.402], [7.45, 8.889, 16.385], [9.804, 1.023, 18.701], [0.095, 6.214, 17.725], [0.264, 2.896, 16.974], [0.852, 7.753, 17.058], [4.845, 3.698, 15.036], [9.743, 7.388, 18.804], [0.806, 10.312, 16.68], [8.145, 3.316, 22.393], [1.638, 2.32, 19.015], [6.916, 4.803, 13.793], [3.315, 2.469, 18.738], [2.896, 8.684, 15.385], [2.669, 6.394, 18.264], [4.303, 8.722, 17.976], [0.774, 3.724, 15.601], [4.419, 6.381, 16.263], [3.415, 3.729, 17.421], [3.475, 10.319, 21.904], [9.156, 5.673, 16.877], [0.277, 8.777, 14.435], [3.906, 5.4, 17.666], [8.217, 10.246, 21.426], [4.656, 0.917, 22.97], [3.805, 2.646, 14.057], [1.147, 8.938, 15.749], [8.753, 2.181, 14.35], [7.606, 5.75, 18.989], [9.34, 0.963, 15.135], [6.733, 6.012, 21.409], [4.034, 9.706, 20.37], [0.275, 0.713, 12.313], [2.866, 1.344, 21.309], [4.246, 8.158, 16.3], [3.943, 3.352, 19.939], [8.732, 9.362, 19.841], [6.124, 8.856, 12.631], [6.758, 0.622, 20.742], [1.139, 1.256, 23.12], [1.139, 6.293, 23.036], [10.187, 2.621, 18.759], [9.915, 3.554, 14.467]]}, "structure_after_r2SCAN": {"cell_angstrom": [10.5, 10.5, 32.0], "elements": "O O Si O Si O Si O O O O Si O Si O O Si O O O O O O Si O O O O Si O O O Si Si Si O O Si O O Si O Si O O Si Si O O Si O Si Si O Si Si O O O O O O O O O O O Si O O Si Si Hf O O Hf O Hf Hf O O O O O O Hf O Hf O O O O O Hf Hf O Hf Hf O O Hf Hf O O Hf Hf Hf O O Hf O Hf O O O O O O Hf Hf O O O Hf O Hf O O O O O O O O O O O O Hf O O O Hf Hf V O V O O O O O O O O V O O O V O O V O O V V O V V V O O O O O O V O O O O O O V O", "tags": "111000110001001010101111110011110111101001001100010100001011100110110101222222112212222211212222122111211211212111222212121211211121111121121121111111111111111111111111111111111111111111", "positions_angstrom": [[7.186, 4.773, 11.078], [3.547, 6.349, 9.643], [7.695, 5.504, 17.367], [10.055, 2.446, 9.134], [4.059, 4.326, 6.184], [10.076, 6.903, 7.976], [3.038, 7.86, 10.141], [7.18, 7.007, 17.004], [9.13, 8.247, 6.098], [6.52, 6.773, 7.939], [8.006, 0.011, 6.03], [5.247, 7.85, 11.709], [5.602, 4.932, 6.118], [1.937, 6.441, 5.876], [1.426, 7.634, 9.904], [5.473, 0.71, 6.767], [6.885, 5.606, 12.459], [7.048, 4.171, 8.171], [6.784, 4.501, 16.503], [9.766, 10.467, 7.883], [8.985, 0.411, 10.342], [5.705, 8.163, 10.162], [4.33, 1.17, 10.378], [3.162, 0.451, 9.473], [3.738, 3.767, 10.233], [7.864, 8.716, 14.65], [3.003, 5.303, 5.338], [2.064, 6.485, 7.502], [9.248, 0.284, 11.926], [4.931, 2.858, 12.495], [1.451, 4.51, 9.276], [5.446, 6.318, 12.2], [3.913, 1.186, 6.611], [7.709, 8.402, 13.089], [7.862, 5.22, 9.665], [8.781, 2.995, 18.684], [5.558, 8.461, 15.511], [9.46, 9.825, 6.392], [7.933, 6.827, 12.736], [7.665, 1.368, 8.224], [1.809, 9.397, 6.134], [7.913, 6.917, 9.736], [6.841, 5.403, 7.116], [6.835, 9.361, 8.143], [8.792, 9.298, 12.302], [0.132, 3.757, 9.858], [6.793, 7.977, 8.998], [0.389, 10.054, 5.609], [3.007, 0.001, 5.901], [4.024, 2.526, 11.225], [3.948, 2.685, 5.892], [3.064, 4.829, 9.181], [1.074, 7.456, 8.337], [0.328, 6.162, 5.572], [9.141, 1.09, 8.899], [9.542, 6.713, 6.45], [2.692, 2.094, 12.196], [3.537, 4.511, 7.665], [1.743, 0.882, 10.154], [4.235, 0.979, 14.41], [9.416, 4.803, 9.789], [3.166, 1.264, 8.056], [1.465, 8.93, 7.697], [0.538, 3.104, 11.296], [3.634, 8.075, 11.638], [2.218, 7.992, 5.372], [8.416, 1.448, 12.7], [6.439, 3.823, 15.073], [8.254, 5.712, 6.336], [3.373, 9.332, 9.42], [6.946, 0.243, 7.273], [1.266, 1.66, 11.503], [9.925, 8.265, 26.238], [2.922, 1.768, 24.67], [8.17, 4.172, 26.665], [8.174, 0.358, 25.15], [9.92, 1.77, 24.667], [4.672, 0.358, 25.153], [2.888, 6.973, 22.554], [1.77, 6.604, 20.742], [2.922, 7.015, 24.653], [1.173, 9.41, 26.67], [9.098, 8.743, 16.862], [8.176, 9.414, 26.671], [9.924, 4.488, 24.85], [6.424, 8.266, 26.242], [6.422, 9.742, 24.861], [1.175, 5.603, 25.133], [6.411, 3.083, 20.73], [10.212, 2.862, 20.628], [4.67, 9.413, 26.676], [4.44, 0.686, 18.518], [9.928, 7.016, 24.65], [2.924, 3.021, 26.251], [6.423, 3.024, 26.246], [8.171, 1.728, 26.622], [2.775, 2.399, 22.69], [9.922, 3.022, 26.249], [9.925, 9.742, 24.855], [7.226, 2.407, 15.085], [6.4, 1.813, 22.409], [8.257, 7.016, 20.234], [4.675, 1.726, 26.626], [0.542, 4.73, 18.908], [3.029, 7.617, 19.521], [1.173, 0.357, 25.149], [10.069, 1.779, 22.573], [4.553, 8.504, 22.826], [1.173, 6.967, 26.609], [8.242, 3.865, 20.535], [1.174, 4.166, 26.667], [0.897, 4.853, 21.325], [2.858, 4.206, 21.476], [4.277, 6.685, 20.925], [6.423, 4.489, 24.845], [8.176, 6.973, 26.604], [6.418, 1.768, 24.666], [2.925, 4.486, 24.853], [5.777, 9.704, 19.167], [8.174, 5.606, 25.131], [4.8, 3.08, 22.67], [4.675, 4.17, 26.667], [8.0, 8.2, 22.125], [2.923, 8.264, 26.241], [9.415, 5.496, 21.085], [5.987, 7.293, 22.298], [1.169, 1.723, 26.623], [2.237, 8.907, 22.137], [4.989, 5.106, 18.864], [2.232, 2.776, 14.742], [6.425, 7.019, 24.652], [6.41, 8.008, 20.147], [1.631, 8.939, 19.286], [1.15, 4.929, 16.142], [4.668, 5.786, 23.038], [9.804, 0.098, 21.363], [4.677, 6.972, 26.604], [0.92, 3.292, 22.745], [4.889, 4.515, 21.164], [2.923, 9.74, 24.857], [7.996, 0.375, 22.985], [6.812, 9.76, 17.443], [4.674, 5.605, 25.132], [10.452, 9.146, 18.412], [7.548, 8.615, 16.381], [9.949, 0.659, 18.753], [0.205, 5.859, 17.729], [0.375, 2.541, 16.995], [0.877, 7.428, 16.972], [4.854, 3.525, 15.001], [9.87, 7.017, 18.813], [0.888, 10.018, 16.708], [8.251, 2.877, 22.388], [1.734, 2.015, 19.062], [6.902, 4.686, 13.782], [3.421, 2.072, 18.725], [2.972, 8.4, 15.407], [2.649, 6.039, 18.213], [4.417, 8.311, 17.978], [0.848, 3.38, 15.625], [4.457, 6.025, 16.238], [3.497, 3.351, 17.409], [3.578, 9.924, 21.896], [9.25, 5.339, 16.888], [0.374, 8.589, 14.394], [3.916, 5.043, 17.63], [8.299, 9.855, 21.44], [4.746, 0.5, 22.974], [3.864, 2.444, 14.008], [1.217, 8.663, 15.74], [8.758, 1.956, 14.367], [7.668, 5.408, 18.98], [9.292, 0.706, 15.149], [6.844, 5.622, 21.42], [4.131, 9.313, 20.364], [0.314, 0.625, 12.284], [2.996, 0.956, 21.289], [4.323, 7.806, 16.292], [4.142, 2.936, 19.875], [8.812, 8.985, 19.829], [6.183, 8.796, 12.62], [6.835, 0.24, 20.742], [1.249, 0.828, 23.112], [1.269, 5.854, 23.044], [10.328, 2.26, 18.818], [9.954, 3.275, 14.511]]}, "notes_on_the_results": {"note": "This is one small cell. Its step scatters from cell to cell by 0.6 to 1.2 V, depending on the layer, so only the mean of many is a prediction. A state's shares are as the DFT code divides it among the atoms, and another division would give other shares. In 27 of the 111 cells in the mean, cutting 3 bonds or fewer would part the two films. The other 84 have a mean shift of −0.61 ± 0.08 V."}, "run_times": ["melt and quench of 2 cells with the learned potential PET-MAD, 64 runs (186 atoms): 2,496 to 8,073 s each on 4 vCPUs (AMD EPYC, Intel Xeon).", "r²SCAN relaxation, 127 runs (186 atoms): 136 to 1,476 s each on 16 vCPUs (AMD EPYC, Intel Xeon).", "HSE06 single point, 4 runs (186 atoms): 783 to 1,793 s each on 16 vCPUs (AMD EPYC, Intel Xeon)."]}